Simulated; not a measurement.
{"series": "Core levels of the products of the adsorption of SiH2Cl2 on the bare nonpolar faces of hexagonal semiconductors", "what_changes": "the compound", "about": "These values are gathered from the members' own records, and the series may have further members that aren't given here. A pair of members is compared in the methods that have both. The methods disagree on it if two put it in opposite orders, each by more than any stated margin, and it's otherwise too close to tell if one is within that margin. Signs are counted likewise. A percentage is null where the mean size is within the margin. Agreement between methods doesn't show that they're right.", "quantities": [{"quantity": "Si 2p3/2 binding energy from the clean face's vacuum level, in eV", "methods_and_checks": ["Plane-wave PAW DFT in VASP 6.6.1, as the difference of total energies with and without a core hole, corrected on a surface for the hole's periodic images. Each functional takes the same structure, which r²SCAN+rVV10 in our DFT code relaxed, mostly from a learned potential's proposal. Each element's binding energies are tied to one measured line, so the functionals' agreement on their size shows little, and it's their changes between members that test them. The runs have a frozen core, and on our test molecules r²SCAN's 2p shifts of Al, Si, P and S were on average 6 to 7% larger than all-electron PySCF's, by up to 0.6 eV, and some metals' were off by as large a share or more. A small shift whose initial- and final-state parts nearly cancel can be off by a larger one. A member with unlike atoms of an element gives the sort that its note names. Unless the quantity names an element, that atom can be of another element from one member to the next, as the one that binds comes first. Outside metals each face has its own zero, its vacuum level, so a change of binding energy between faces includes that of their potentials, and spectra wouldn't show it as it stands. Members can differ in their site and coverage, and their own records have the known errors."], "members": [{"member": "bare 4H-SiC(11-20)", "note": "2p3/2 of Si in ClH2Si, bonded to 2 H and Cl, and to C of the surface; its sort is unchecked against measurements", "r²SCAN": 107.22, "HSE06": 107.31, "PBEsol": 107.08}, {"member": "bare AlN(10-10)", "note": "2p3/2 of Si in ClH2Si, bonded to 2 H and Cl, and to N of the surface; its sort is unchecked against measurements", "r²SCAN": 106.8, "HSE06": 106.85, "PBEsol": 106.7}, {"member": "bare GaN(10-10)", "note": "2p3/2 of Si in ClH2Si, bonded to 2 H and Cl, and to N of the surface; its sort is unchecked against measurements", "r²SCAN": 106.8, "HSE06": 106.83, "PBEsol": 106.71}], "agreement": {"margin": 0.1, "all methods": {"on_each_member's_sign": {"agree": 3, "disagree": 0}, "on_each_pair's_order": {"agree": 2, "disagree": 0, "too_close_to_tell": 1}}, "HSE06 against r²SCAN": {"on_each_member's_sign": {"agree": 3, "disagree": 0}, "on_each_pair's_order": {"agree": 2, "disagree": 0, "too_close_to_tell": 1}, "mean_difference": 0.0567, "mean_absolute_difference_as_percent_of_the_mean_size": 0.1, "mean_absolute_difference_in_changes_between_members_as_percent_of_their_mean_size": 14.3}, "PBEsol against r²SCAN": {"on_each_member's_sign": {"agree": 3, "disagree": 0}, "on_each_pair's_order": {"agree": 2, "disagree": 0, "too_close_to_tell": 1}, "mean_difference": -0.11, "mean_absolute_difference_as_percent_of_the_mean_size": 0.1, "mean_absolute_difference_in_changes_between_members_as_percent_of_their_mean_size": 11.9}}}, {"quantity": "shift from free SiH2Cl2's Si bonded to 2 H and 2 Cl, in eV", "methods_and_checks": ["Plane-wave PAW DFT in VASP 6.6.1, as the difference of total energies with and without a core hole, corrected on a surface for the hole's periodic images. Each functional takes the same structure, which r²SCAN+rVV10 in our DFT code relaxed, mostly from a learned potential's proposal. Each element's binding energies are tied to one measured line, so the functionals' agreement on their size shows little, and it's their changes between members that test them. The runs have a frozen core, and on our test molecules r²SCAN's 2p shifts of Al, Si, P and S were on average 6 to 7% larger than all-electron PySCF's, by up to 0.6 eV, and some metals' were off by as large a share or more. A small shift whose initial- and final-state parts nearly cancel can be off by a larger one. A member with unlike atoms of an element gives the sort that its note names. Unless the quantity names an element, that atom can be of another element from one member to the next, as the one that binds comes first. Outside metals each face has its own zero, its vacuum level, so a change of binding energy between faces includes that of their potentials, and spectra wouldn't show it as it stands. Members can differ in their site and coverage, and their own records have the known errors."], "members": [{"member": "bare 4H-SiC(11-20)", "note": "2p3/2 of Si in ClH2Si, bonded to 2 H and Cl, and to C of the surface; counted from free SiH2Cl2's Si bonded to 2 H and 2 Cl; its sort is unchecked against measurements", "r²SCAN": -1.63, "HSE06": -1.57, "PBEsol": -1.66}, {"member": "bare AlN(10-10)", "note": "2p3/2 of Si in ClH2Si, bonded to 2 H and Cl, and to N of the surface; counted from free SiH2Cl2's Si bonded to 2 H and 2 Cl; its sort is unchecked against measurements", "r²SCAN": -2.05, "HSE06": -2.03, "PBEsol": -2.04}, {"member": "bare GaN(10-10)", "note": "2p3/2 of Si in ClH2Si, bonded to 2 H and Cl, and to N of the surface; counted from free SiH2Cl2's Si bonded to 2 H and 2 Cl; its sort is unchecked against measurements", "r²SCAN": -2.05, "HSE06": -2.05, "PBEsol": -2.03}], "agreement": {"margin": 0.1, "all methods": {"on_each_member's_sign": {"agree": 3, "disagree": 0}, "on_each_pair's_order": {"agree": 2, "disagree": 0, "too_close_to_tell": 1}}, "HSE06 against r²SCAN": {"on_each_member's_sign": {"agree": 3, "disagree": 0}, "on_each_pair's_order": {"agree": 2, "disagree": 0, "too_close_to_tell": 1}, "mean_difference": 0.0267, "mean_absolute_difference_as_percent_of_the_mean_size": 1.4, "mean_absolute_difference_in_changes_between_members_as_percent_of_their_mean_size": 14.3}, "PBEsol against r²SCAN": {"on_each_member's_sign": {"agree": 3, "disagree": 0}, "on_each_pair's_order": {"agree": 2, "disagree": 0, "too_close_to_tell": 1}, "mean_difference": 0.0, "mean_absolute_difference_as_percent_of_the_mean_size": 1.0, "mean_absolute_difference_in_changes_between_members_as_percent_of_their_mean_size": 11.9}}}, {"quantity": "Cl 2p3/2 binding energy from the clean face's vacuum level, in eV", "methods_and_checks": ["Plane-wave PAW DFT in VASP 6.6.1, as the difference of total energies with and without a core hole, corrected on a surface for the hole's periodic images. Each functional takes the same structure, which r²SCAN+rVV10 in our DFT code relaxed, mostly from a learned potential's proposal. Each element's binding energies are tied to one measured line, so the functionals' agreement on their size shows little, and it's their changes between members that test them. The runs have a frozen core, and on our test molecules r²SCAN's 2p shifts of Al, Si, P and S were on average 6 to 7% larger than all-electron PySCF's, by up to 0.6 eV, and some metals' were off by as large a share or more. A small shift whose initial- and final-state parts nearly cancel can be off by a larger one. A member with unlike atoms of an element gives the sort that its note names. Unless the quantity names an element, that atom can be of another element from one member to the next, as the one that binds comes first. Outside metals each face has its own zero, its vacuum level, so a change of binding energy between faces includes that of their potentials, and spectra wouldn't show it as it stands. Members can differ in their site and coverage, and their own records have the known errors."], "members": [{"member": "bare 4H-SiC(11-20)", "note": "2p3/2 of Cl, bonded to Si of the surface; its sort is unchecked against measurements", "r²SCAN": 204.26, "HSE06": 204.22, "PBEsol": 204.28}, {"member": "bare AlN(10-10)", "note": "2p3/2 of Cl in ClH2Si, bonded to Si, and to Al of the surface; its sort is unchecked against measurements", "r²SCAN": 205.02, "HSE06": 204.97, "PBEsol": 205.0}, {"member": "bare GaN(10-10)", "note": "2p3/2 of Cl in ClH2Si, bonded to Si, and to Ga of the surface; its sort is unchecked against measurements", "r²SCAN": 205.13, "HSE06": 205.08, "PBEsol": 205.1}], "agreement": {"margin": 0.1, "all methods": {"on_each_member's_sign": {"agree": 3, "disagree": 0}, "on_each_pair's_order": {"agree": 2, "disagree": 0, "too_close_to_tell": 1}}, "HSE06 against r²SCAN": {"on_each_member's_sign": {"agree": 3, "disagree": 0}, "on_each_pair's_order": {"agree": 3, "disagree": 0}, "mean_difference": -0.0467, "mean_absolute_difference_as_percent_of_the_mean_size": 0.0, "mean_absolute_difference_in_changes_between_members_as_percent_of_their_mean_size": 1.1}, "PBEsol against r²SCAN": {"on_each_member's_sign": {"agree": 3, "disagree": 0}, "on_each_pair's_order": {"agree": 2, "disagree": 0, "too_close_to_tell": 1}, "mean_difference": -0.01, "mean_absolute_difference_as_percent_of_the_mean_size": 0.0, "mean_absolute_difference_in_changes_between_members_as_percent_of_their_mean_size": 5.7}}}, {"quantity": "shift from free SiH2Cl2's Cl bonded to Si, in eV", "methods_and_checks": ["Plane-wave PAW DFT in VASP 6.6.1, as the difference of total energies with and without a core hole, corrected on a surface for the hole's periodic images. Each functional takes the same structure, which r²SCAN+rVV10 in our DFT code relaxed, mostly from a learned potential's proposal. Each element's binding energies are tied to one measured line, so the functionals' agreement on their size shows little, and it's their changes between members that test them. The runs have a frozen core, and on our test molecules r²SCAN's 2p shifts of Al, Si, P and S were on average 6 to 7% larger than all-electron PySCF's, by up to 0.6 eV, and some metals' were off by as large a share or more. A small shift whose initial- and final-state parts nearly cancel can be off by a larger one. A member with unlike atoms of an element gives the sort that its note names. Unless the quantity names an element, that atom can be of another element from one member to the next, as the one that binds comes first. Outside metals each face has its own zero, its vacuum level, so a change of binding energy between faces includes that of their potentials, and spectra wouldn't show it as it stands. Members can differ in their site and coverage, and their own records have the known errors."], "members": [{"member": "bare 4H-SiC(11-20)", "note": "2p3/2 of Cl, bonded to Si of the surface; counted from free SiH2Cl2's Cl bonded to Si; its sort is unchecked against measurements", "r²SCAN": -2.19, "HSE06": -2.22, "PBEsol": -2.17}, {"member": "bare AlN(10-10)", "note": "2p3/2 of Cl in ClH2Si, bonded to Si, and to Al of the surface; counted from free SiH2Cl2's Cl bonded to Si; its sort is unchecked against measurements", "r²SCAN": -1.43, "HSE06": -1.47, "PBEsol": -1.46}, {"member": "bare GaN(10-10)", "note": "2p3/2 of Cl in ClH2Si, bonded to Si, and to Ga of the surface; counted from free SiH2Cl2's Cl bonded to Si; its sort is unchecked against measurements", "r²SCAN": -1.33, "HSE06": -1.35, "PBEsol": -1.36}], "agreement": {"margin": 0.1, "all methods": {"on_each_member's_sign": {"agree": 3, "disagree": 0}, "on_each_pair's_order": {"agree": 2, "disagree": 0, "too_close_to_tell": 1}}, "HSE06 against r²SCAN": {"on_each_member's_sign": {"agree": 3, "disagree": 0}, "on_each_pair's_order": {"agree": 2, "disagree": 0, "too_close_to_tell": 1}, "mean_difference": -0.03, "mean_absolute_difference_as_percent_of_the_mean_size": 1.8, "mean_absolute_difference_in_changes_between_members_as_percent_of_their_mean_size": 2.3}, "PBEsol against r²SCAN": {"on_each_member's_sign": {"agree": 3, "disagree": 0}, "on_each_pair's_order": {"agree": 2, "disagree": 0, "too_close_to_tell": 1}, "mean_difference": -0.0133, "mean_absolute_difference_as_percent_of_the_mean_size": 1.6, "mean_absolute_difference_in_changes_between_members_as_percent_of_their_mean_size": 5.8}}}, {"quantity": "shift from the substrate's own line, of a surface atom that the species has changed, in eV", "methods_and_checks": ["Plane-wave PAW DFT in VASP 6.6.1, as the difference of total energies with and without a core hole, corrected on a surface for the hole's periodic images. Each functional takes the same structure, which r²SCAN+rVV10 in our DFT code relaxed, mostly from a learned potential's proposal. Each element's binding energies are tied to one measured line, so the functionals' agreement on their size shows little, and it's their changes between members that test them. The runs have a frozen core, and on our test molecules r²SCAN's 2p shifts of Al, Si, P and S were on average 6 to 7% larger than all-electron PySCF's, by up to 0.6 eV, and some metals' were off by as large a share or more. A small shift whose initial- and final-state parts nearly cancel can be off by a larger one. A member with unlike atoms of an element gives the sort that its note names. Unless the quantity names an element, that atom can be of another element from one member to the next, as the one that binds comes first. Outside metals each face has its own zero, its vacuum level, so a change of binding energy between faces includes that of their potentials, and spectra wouldn't show it as it stands. Members can differ in their site and coverage, and their own records have the known errors."], "members": [{"member": "bare 4H-SiC(11-20)", "note": "2p3/2 of surface Si bonded to 3 C, and to Cl of the species; its sort is unchecked against measurements", "r²SCAN": 0.35, "HSE06": 0.41, "PBEsol": 0.3}, {"member": "bare AlN(10-10)", "note": "2p3/2 of surface Al bonded to 3 N, and to Cl of the species; the mean of 1 at 0.47 and 1 at 1.26 in r²SCAN; its sort is unchecked against measurements", "r²SCAN": 0.87, "HSE06": 0.89, "PBEsol": 0.81}, {"member": "bare GaN(10-10)", "note": "2p3/2 of surface Ga bonded to 3 N, and to Cl of the species; the mean of 1 at 0.44 and 1 at 0.91 in r²SCAN; its sort is unchecked against measurements", "r²SCAN": 0.68, "HSE06": 0.71, "PBEsol": 0.64}], "agreement": {"margin": 0.1, "all methods": {"on_each_member's_sign": {"agree": 3, "disagree": 0}, "on_each_pair's_order": {"agree": 3, "disagree": 0}}, "HSE06 against r²SCAN": {"on_each_member's_sign": {"agree": 3, "disagree": 0}, "on_each_pair's_order": {"agree": 3, "disagree": 0}, "mean_difference": 0.0367, "mean_absolute_difference_as_percent_of_the_mean_size": 5.8, "mean_absolute_difference_in_changes_between_members_as_percent_of_their_mean_size": 7.7}, "PBEsol against r²SCAN": {"on_each_member's_sign": {"agree": 3, "disagree": 0}, "on_each_pair's_order": {"agree": 3, "disagree": 0}, "mean_difference": -0.05, "mean_absolute_difference_as_percent_of_the_mean_size": 7.9, "mean_absolute_difference_in_changes_between_members_as_percent_of_their_mean_size": 3.8}}}]}